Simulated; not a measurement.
{"formula": "Cr3S4", "space_group": "P6_3/m", "property": "a calculation that gave no result", "of": {"calculation": "magnetocrystalline anisotropy", "settings": {"functional": "r2SCAN", "self-consistent": false}}, "method": {"name": "magnetocrystalline anisotropy, for the crystal as relaxed in r²SCAN", "program": "dft"}, "notes": ["The remaining notes are on the crystal's structure and ground state.", "A non-collinear magnetic order, of which none was calculated, may be lower.", "Without a U, r²SCAN can turn an insulating sulfide or selenide with moments into a metal, as r²SCAN did GaV₄S₈ in our tests, though most such metals had no gap in HSE06 either.", "r²SCAN can give a metal moments that are too large, or that the real one lacks, and can choose the wrong order.", "r²SCAN's large moments on Cr made several metals' volumes over 5% too large in our tests."], "caution": "The crystal's structure or ground state is in some doubt; see the notes after the results.", "structure": {"cell": {"a": 9.25, "c": 3.487}, "sites": [["Cr", "6h", 0.4825, 0.1323, 0.25], ["S", "2c", "1/3", "2/3", 0.25], ["S", "6h", 0.3555, 0.3131, 0.25]], "relaxed_in": "r²SCAN", "starting_structure": "a guess, made by putting other elements into another crystal's structure, and relaxing or resizing it with learned potentials"}, "ground_state": {"method": "r²SCAN", "program": "dft", "energy_above_hull_meV_per_atom": 60, "magnetic_order": "antiferromagnetic"}, "notes_on_the_results": {"notes": ["The anisotropy is not settled, since the spins' response to spin–orbit coupling comes out unstable. An unstable response may be the method's fault, or the calculated collinear order may be no minimum.", "The remaining notes are on the crystal's structure and ground state.", "The crystal lies 60 meV per atom above another structure of this formula, one from the Materials Project in space group C2/m.", "In its magnetic order, a distortion strains the crystal by up to 0.6% and shifts atoms by up to 0.03 Å, which is averaged out in the structure that is given."]}, "run_times": {"this_calculation": ["r²SCAN single point with force-theorem magnetic anisotropy, stopped by an error, 3 runs (14 atoms, 176 k-points, spin-polarised): 3.9 to 5.2 min each on 16 vCPUs (Intel Xeon), summing to 13 min."]}}